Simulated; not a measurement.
{"series": "Reduction of Mo(V) with n × fluoride, at a net charge of −1, to Mo(IV), with no proton", "what_changes": "the number of ligands, n", "about": "These values are gathered from the members' own records, and the series may have further members that aren't given here. A pair of members is compared in the methods that have both. The methods disagree on it if two put it in opposite orders, each by more than any stated margin, and it's otherwise too close to tell if one is within that margin. Signs are counted likewise. A percentage is null where the mean size is within the margin. Agreement between methods doesn't show that they're right.", "quantities": [{"quantity": "standard potential against the hydrogen electrode, in V, with 12 outer waters", "methods_and_checks": ["Single points in def2-TZVPD and SMD water, with any CCSD(T) in a local approximation (DLPNO) and near its basis limit, on B3LYP-D4's structures and vibrations of the lowest forms that a learned potential proposed, at 25 °C. Any CCSD(T) has ωB97M-V's outer waters. All methods share their arrangements, which scatter by about 6 kJ/mol a solute, so small differences between members may be chance. Against 76 potentials that were measured, or follow from measured constants, ωB97M-V's values with 12 outer waters were 0.20 V off on average (34% of their mean size), with a mean error of +0.12. The other methods' average misses were: PBE0-D3(BJ) 0.19, r²SCAN-D4 0.31, CCSD(T) 0.08 (on 12). Between like-charged cases that differ only in the ion or the ligand, the 104 changes were off by 35% of their measured mean size, and 96% of the 83 of 0.2 V or more had the right sign. Within one oxidation state, the 46 changes were off by 14% of their measured mean size, and 100% of the 35 of 0.2 V or more had the right sign. The check of ωB97M-V, whose marks were 0.3 V, 50% and 85%, was passed."], "members": [{"member": "n = 1", "note": "[MoOF(OH)₃(H₂O)]⁻ + e⁻ ⇌ [MoF(OH)₅]²⁻.", "ωB97M-V": -0.85, "PBE0-D3(BJ)": -0.83, "r²SCAN-D4": -1.09}, {"member": "n = 2", "note": "[MoOF₂(OH)₂]⁻ + H₂O + e⁻ ⇌ [MoF₂(OH)₄]²⁻.", "ωB97M-V": -0.65, "PBE0-D3(BJ)": -0.76, "r²SCAN-D4": -0.91}, {"member": "n = 3", "note": "[MoOF₃(OH)(H₂O)]⁻ + e⁻ ⇌ [MoF₃(OH)₃]²⁻. Its record lists a doubt.", "ωB97M-V": -0.56, "PBE0-D3(BJ)": -0.55, "r²SCAN-D4": -0.79}, {"member": "n = 4", "note": "[MoOF₄(H₂O)]⁻ + e⁻ ⇌ [MoF₄(OH)₂]²⁻.", "ωB97M-V": -0.64, "PBE0-D3(BJ)": -0.63, "r²SCAN-D4": -0.9}], "agreement": {"margin": 0.05, "all methods": {"on_each_member's_sign": {"agree": 4, "disagree": 0}, "on_each_pair's_order": {"agree": 5, "disagree": 0, "too_close_to_tell": 1}}, "PBE0-D3(BJ) against ωB97M-V": {"on_each_member's_sign": {"agree": 4, "disagree": 0}, "on_each_pair's_order": {"agree": 5, "disagree": 0, "too_close_to_tell": 1}, "mean_difference": -0.0175, "mean_absolute_difference_as_percent_of_the_mean_size": 5.6, "mean_absolute_difference_in_changes_between_members_as_percent_of_their_mean_size": 44.3}, "r²SCAN-D4 against ωB97M-V": {"on_each_member's_sign": {"agree": 4, "disagree": 0}, "on_each_pair's_order": {"agree": 5, "disagree": 0, "too_close_to_tell": 1}, "mean_difference": -0.248, "mean_absolute_difference_as_percent_of_the_mean_size": 36.7, "mean_absolute_difference_in_changes_between_members_as_percent_of_their_mean_size": 12.5}}}, {"quantity": "standard potential against the hydrogen electrode, in V, with no outer waters", "methods_and_checks": ["Single points in def2-TZVPD and SMD water, with any CCSD(T) in a local approximation (DLPNO) and near its basis limit, on B3LYP-D4's structures and vibrations of the lowest forms that a learned potential proposed, at 25 °C. Each species' form was chosen by ωB97M-V, allowing for outer waters, and so needn't be its lowest without them, or in another method. Against 76 potentials that were measured, or follow from measured constants, ωB97M-V's values with no outer waters were 0.47 V off on average (83% of their mean size), with a mean error of +0.43. The other methods' average misses were: PBE0-D3(BJ) 0.36, r²SCAN-D4 0.27, LC-ωPBE-D3(BJ) 0.44, CCSD(T) 0.29 (on 12). Between like-charged cases that differ only in the ion or the ligand, the 104 changes were off by 29% of their measured mean size, and 99% of the 83 of 0.2 V or more had the right sign. Within one oxidation state, the 46 changes were off by 18% of their measured mean size, and 100% of the 35 of 0.2 V or more had the right sign. The check of ωB97M-V, whose marks were 0.3 V, 50% and 85%, was missed."], "members": [{"member": "n = 1", "note": "[MoOF(OH)₃(H₂O)]⁻ + e⁻ ⇌ [MoF(OH)₅]²⁻.", "ωB97M-V": -1.13, "PBE0-D3(BJ)": -1.43, "r²SCAN-D4": -1.63, "LC-ωPBE-D3(BJ)": -1.24}, {"member": "n = 2", "note": "[MoOF₂(OH)₂]⁻ + H₂O + e⁻ ⇌ [MoF₂(OH)₄]²⁻.", "ωB97M-V": -1.09, "PBE0-D3(BJ)": -1.43, "r²SCAN-D4": -1.57, "LC-ωPBE-D3(BJ)": -1.23}, {"member": "n = 3", "note": "[MoOF₃(OH)(H₂O)]⁻ + e⁻ ⇌ [MoF₃(OH)₃]²⁻. Its record lists a doubt.", "ωB97M-V": -0.9, "PBE0-D3(BJ)": -1.16, "r²SCAN-D4": -1.38, "LC-ωPBE-D3(BJ)": -0.99}, {"member": "n = 4", "note": "[MoOF₄(H₂O)]⁻ + e⁻ ⇌ [MoF₄(OH)₂]²⁻.", "ωB97M-V": -0.68, "PBE0-D3(BJ)": -0.93, "r²SCAN-D4": -1.14, "LC-ωPBE-D3(BJ)": -0.77}, {"member": "n = 5", "note": "[MoF₅(OH)]⁻ + e⁻ ⇌ [MoF₅(OH)]²⁻.", "ωB97M-V": 0.37, "PBE0-D3(BJ)": 0.05, "r²SCAN-D4": -0.26, "LC-ωPBE-D3(BJ)": 0.26}], "agreement": {"margin": 0.05, "all methods": {"on_each_member's_sign": {"agree": 4, "disagree": 1}, "on_each_pair's_order": {"agree": 9, "disagree": 0, "too_close_to_tell": 1}}, "PBE0-D3(BJ) against ωB97M-V": {"on_each_member's_sign": {"agree": 4, "disagree": 0, "too_close_to_tell": 1}, "on_each_pair's_order": {"agree": 9, "disagree": 0, "too_close_to_tell": 1}, "mean_difference": -0.294, "mean_absolute_difference_as_percent_of_the_mean_size": 35.3, "mean_absolute_difference_in_changes_between_members_as_percent_of_their_mean_size": 7.0}, "r²SCAN-D4 against ωB97M-V": {"on_each_member's_sign": {"agree": 4, "disagree": 1}, "on_each_pair's_order": {"agree": 9, "disagree": 0, "too_close_to_tell": 1}, "mean_difference": -0.51, "mean_absolute_difference_as_percent_of_the_mean_size": 61.2, "mean_absolute_difference_in_changes_between_members_as_percent_of_their_mean_size": 10.6}, "LC-ωPBE-D3(BJ) against ωB97M-V": {"on_each_member's_sign": {"agree": 5, "disagree": 0}, "on_each_pair's_order": {"agree": 9, "disagree": 0, "too_close_to_tell": 1}, "mean_difference": -0.108, "mean_absolute_difference_as_percent_of_the_mean_size": 12.9, "mean_absolute_difference_in_changes_between_members_as_percent_of_their_mean_size": 3.5}}}]}